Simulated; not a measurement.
{"material": "amorphous Ge₄₇Se₃₀Te₂₃", "nominal_atomic_percent": {"Ge": 47.0, "Se": 30.0, "Te": 23.0}, "how_its_cells_were_made": "A learned potential (a NEP) cooled 6 melts of about 100 atoms (starting temperature 1200 K) at 0.7 K/ps, under 0.3 GPa, and another, PET-MAD, annealed them. VASP, in r²SCAN+rVV10 without spin, then relaxed each glass's atoms and volume at 0 K. The melts were cooled under a load, which was chosen to bring six trial glasses near their measured densities. So fast a quench leaves more disorder than a real glass has, and the composition may really crystallise or unmix.", "cell": "Number 1 of 6. One cell's values scatter about the glass's.", "atoms_in_the_cell": {"Ge": 47, "Se": 30, "Te": 23}, "structure": {"method": "A learned potential's quench, last relaxed in r²SCAN+rVV10 by our DFT code.", "cubic_cell_side_angstrom": 14.158, "positions_angstrom": {"Ge": [[7.79, 5.02, 9.02], [13.28, 1.76, 11.25], [11.22, 12.6, 13.0], [7.34, 7.08, 11.62], [12.27, 14.13, 4.35], [6.38, 13.02, 1.05], [0.11, 8.07, 8.65], [13.24, 7.95, 10.87], [7.31, 5.11, 5.47], [14.11, 5.16, 1.19], [8.7, 9.85, 13.49], [12.33, 5.65, 4.7], [0.51, 3.69, 7.73], [11.42, 13.06, 8.46], [10.5, 4.5, 0.61], [7.3, 8.72, 3.86], [4.24, 5.55, 11.58], [1.11, 7.15, 14.11], [3.99, 11.44, 7.83], [10.26, 2.66, 9.47], [9.87, 6.35, 8.72], [10.61, 0.74, 2.53], [1.62, 10.74, 1.64], [10.17, 9.31, 5.55], [7.45, 2.73, 1.82], [4.35, 0.52, 2.5], [13.44, 9.94, 7.32], [6.32, 12.48, 11.04], [6.78, 1.7, 7.81], [4.64, 8.42, 13.56], [4.1, 13.17, 13.88], [4.51, 2.72, 13.76], [13.37, 11.29, 1.4], [1.11, 13.02, 9.27], [10.79, 8.2, 10.11], [14.16, 2.71, 4.35], [4.59, 11.35, 4.31], [4.33, 0.5, 5.22], [3.9, 4.34, 9.24], [11.53, 2.27, 0.67], [12.45, 4.27, 11.21], [7.59, 3.34, 11.03], [9.81, 11.32, 3.48], [0.17, 9.44, 12.55], [13.78, 6.7, 6.55], [7.48, 13.3, 7.8], [0.84, 13.31, 12.51]], "Se": [[6.17, 13.06, 4.87], [1.06, 4.6, 3.31], [7.73, 9.67, 5.97], [3.42, 6.07, 13.92], [0.1, 5.81, 11.35], [4.33, 13.76, 11.53], [13.23, 13.39, 0.22], [4.97, 7.88, 11.06], [12.35, 11.62, 3.56], [13.73, 3.07, 0.04], [2.45, 11.35, 13.56], [11.95, 3.23, 5.07], [7.17, 7.86, 14.03], [14.1, 0.85, 2.91], [1.38, 2.04, 6.11], [11.68, 4.73, 8.86], [11.93, 6.07, 1.67], [2.36, 10.9, 9.44], [8.57, 1.6, 3.56], [6.57, 11.27, 13.1], [5.56, 2.44, 9.86], [8.86, 9.43, 10.99], [13.62, 8.79, 5.25], [6.35, 4.79, 12.64], [3.58, 13.79, 7.46], [8.74, 3.22, 7.5], [6.33, 6.13, 7.48], [2.78, 0.92, 0.55], [3.88, 9.87, 6.03], [8.39, 4.92, 1.62]], "Te": [[5.78, 6.67, 3.82], [12.17, 9.51, 14.15], [2.38, 12.5, 3.44], [5.19, 2.87, 6.03], [6.17, 10.71, 9.08], [2.2, 5.81, 6.49], [6.95, 1.31, 13.78], [1.89, 2.69, 9.82], [2.68, 7.61, 8.54], [8.45, 13.8, 10.33], [9.57, 8.7, 2.54], [10.27, 5.33, 12.29], [12.56, 1.44, 8.63], [13.79, 12.51, 6.99], [9.78, 13.56, 6.4], [10.04, 6.58, 6.03], [10.89, 10.02, 8.15], [9.58, 12.85, 1.13], [10.77, 1.19, 12.54], [5.7, 10.16, 2.3], [13.41, 11.76, 10.97], [1.94, 8.28, 2.3], [4.92, 3.33, 2.29]]}}, "density": {"method": "The volume that VASP's r²SCAN+rVV10 gave after the learned potential's quench.", "known_error": "It was about 4% under the measured density in 32 chalcogenide glasses and films.", "g_per_cm3": 5.1}, "thermal_conductivity": {"method": "Calculated by the harmonic theory of Allen and Feldman, in r²SCAN+rVV10 without spin, by our plane-wave PAW DFT code. That relaxed the cell's atoms again at its volume, to 0.003 eV/Å, and found its force constants by perturbation theory, at 300 eV and Γ. They were interpolated to 4×4×4 wavevectors, with the long-ranged forces of the Born charges. A mode's diffusivity sums its couplings to the others by the heat flux, and we gave that sum's delta function a Gaussian's standard deviation of 0.36 meV, which is four spacings of the lower half of the modes. The modes have Bose–Einstein statistics, and the structure is frozen at every temperature. Anharmonicity, the long free paths of sound waves, any electrons' heat and a film's interfaces are left out.", "known_error": "It usually reads low, and it failed its check on changes. For about 35 chalcogenide glasses and films at room temperature, it gave a median of about 0.75 of the measured value, and 0.6 to 1.15 for eight in ten. Most bulk selenides read about 0.7, as did Ge₂Sb₂Te₅, the best-measured film, while one laboratory's films and two Te-rich glasses mostly read high. It followed the changes among bulk Ge–Ga–Se glasses, but among like tellurides it did worse than assuming none. Other temperatures are unchecked, and many such glasses soften or crystallise below 600 K.", "at_300_k_w_per_m_k": 0.175, "along_x_y_and_z_at_300_k_w_per_m_k": [0.167, 0.178, 0.181], "by_temperature_w_per_m_k": {"100 K": 0.16, "150 K": 0.169, "200 K": 0.172, "250 K": 0.174, "300 K": 0.175, "400 K": 0.176, "500 K": 0.177, "600 K": 0.177}}, "dielectric_response": {"method": "Perturbation theory in r²SCAN+rVV10 by our DFT code, on one shifted k-point, with the ions' part from the harmonic modes at Γ. One soft mode can dominate that part in a cell.", "known_error": "These weren't checked against measurements, and defect levels in a quenched cell's gap can inflate them. In 99 chalcogenide cells the electronic constant was a median 6% above that of a method in VASP, and the static one 9%. In this cell, the program warned that the k-points may be too few for this response.", "electronic_dielectric_constant": 14.1, "static_dielectric_constant": 25.1, "mean_born_charges_e": {"Ge": 2.18, "Se": -2.08, "Te": -1.75}}, "run_times": ["r²SCAN+rVV10 relaxation, perturbation theory with a field and Allen–Feldman sums in our DFT code (100 atoms): 1,041 s on 16 vCPUs (AMD EPYC)."]}